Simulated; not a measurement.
{"series": "dissociative adsorption, as the reaction changes (crystal: Si; face: (001)-2×1; cover of the other sites: none; a guest atom: with one Sn atom just under the site; at the two atoms of one dimer (bare Si and bare Si))", "what_changes": "the reaction", "about": "These values are gathered from the members' own records, and the series may have further members that aren't given here. A pair of members is compared in the methods that have both. The methods disagree on it if two put it in opposite orders, each by more than any stated margin, and it's otherwise too close to tell if one is within that margin. Signs are counted likewise. A percentage is null where the mean size is within the margin. Agreement between methods doesn't show that they're right.", "quantities": [{"quantity": "the barrier from the lowest earlier minimum on the surface to the saddle, in eV", "methods_and_checks": ["Plane-wave PAW DFT on slabs in the DFT code, with no zero-point terms. A learned potential proposed the structures, r²SCAN+rVV10 converged them, and any other method is a single point on those. This sort of step missed our check against measurements. Against 3 measured activation energies of hydrides' and HCl's sticking on Si(001) and Ge(001), with zero-point terms added and the lowest of our mechanisms for each, r²SCAN+rVV10 was off by 0.33 eV on average (98% of their mean size), and too low in each. On the same structures the error was 0.26 eV (77%) in HSE06-D3(BJ), 0.21 eV (62%) in rev-vdW-DF2, 0.19 eV (57%) in RPBE. An apparent activation energy of sticking is only a rough measure of the saddle's energy from the gas. RPBE has no dispersion term, so can put a state that dispersion binds, as it does a large adsorbed molecule, far too high. The methods' agreement is therefore also counted without it."], "members": [{"member": "AsH₃(g) → AsH₂* + H*", "note": "Its own record lists a doubt.", "r²SCAN+rVV10": 0.61, "HSE06-D3(BJ)": 0.71, "rev-vdW-DF2": 0.6, "RPBE": 0.55}, {"member": "BH₃(g) → BH₂* + H*", "note": "Its own record lists a doubt. In its lowest product a fragment is also bonded to a further atom of the surface, and other members may have missed such a form.", "r²SCAN+rVV10": 0.07, "HSE06-D3(BJ)": 0.08, "rev-vdW-DF2": 0.07, "RPBE": 0.08}, {"member": "GeH₄(g) → GeH₃* + H*", "r²SCAN+rVV10": 0.3, "HSE06-D3(BJ)": 0.3, "rev-vdW-DF2": 0.34, "RPBE": 0.37}, {"member": "PH₃(g) → PH₂* + H*", "note": "Its own record lists a doubt.", "r²SCAN+rVV10": 0.75, "HSE06-D3(BJ)": 0.88, "rev-vdW-DF2": 0.75, "RPBE": 0.69}, {"member": "SiH₂Cl₂(g) → SiHCl₂* + H*", "note": "Its own record lists a doubt.", "r²SCAN+rVV10": 0.16, "HSE06-D3(BJ)": 0.17, "rev-vdW-DF2": 0.2, "RPBE": 0.18}, {"member": "SiH₃CH₃(g) → SiH₂CH₃* + H*", "r²SCAN+rVV10": 0.28, "HSE06-D3(BJ)": 0.36, "rev-vdW-DF2": 0.38, "RPBE": 0.2}, {"member": "SiH₄(g) → SiH₃* + H*", "r²SCAN+rVV10": 0.21, "HSE06-D3(BJ)": 0.23, "rev-vdW-DF2": 0.29, "RPBE": 0.3}, {"member": "Si₂H₆(g) → Si₂H₅* + H*", "note": "Its own record lists a doubt.", "r²SCAN+rVV10": 0.19, "HSE06-D3(BJ)": 0.28, "rev-vdW-DF2": 0.27, "RPBE": 0.08}], "agreement": {"margin": 0.03, "all methods but RPBE": {"on_each_member's_sign": {"agree": 8, "disagree": 0}, "on_each_pair's_order": {"agree": 24, "disagree": 0, "too_close_to_tell": 4}}, "all methods": {"on_each_member's_sign": {"agree": 8, "disagree": 0}, "on_each_pair's_order": {"agree": 21, "disagree": 4, "too_close_to_tell": 3}}, "HSE06-D3(BJ) against r²SCAN+rVV10": {"on_each_member's_sign": {"agree": 8, "disagree": 0}, "on_each_pair's_order": {"agree": 24, "disagree": 0, "too_close_to_tell": 4}, "mean_difference": 0.055, "mean_absolute_difference_as_percent_of_the_mean_size": 17.1, "mean_absolute_difference_in_changes_between_members_as_percent_of_their_mean_size": 22.4}, "rev-vdW-DF2 against r²SCAN+rVV10": {"on_each_member's_sign": {"agree": 8, "disagree": 0}, "on_each_pair's_order": {"agree": 25, "disagree": 0, "too_close_to_tell": 3}, "mean_difference": 0.0413, "mean_absolute_difference_as_percent_of_the_mean_size": 13.6, "mean_absolute_difference_in_changes_between_members_as_percent_of_their_mean_size": 19.0}, "RPBE against r²SCAN+rVV10": {"on_each_member's_sign": {"agree": 8, "disagree": 0}, "on_each_pair's_order": {"agree": 22, "disagree": 1, "too_close_to_tell": 5}, "mean_difference": -0.015, "mean_absolute_difference_as_percent_of_the_mean_size": 19.5, "mean_absolute_difference_in_changes_between_members_as_percent_of_their_mean_size": 33.2}}}, {"quantity": "the largest rise on the whole way from the reactants to the products, any desorption included, in eV", "methods_and_checks": ["Plane-wave PAW DFT on slabs in the DFT code, with no zero-point terms. A learned potential proposed the structures, r²SCAN+rVV10 converged them, and any other method is a single point on those. This sort of step missed our check against measurements. Against 3 measured activation energies of hydrides' and HCl's sticking on Si(001) and Ge(001), with zero-point terms added and the lowest of our mechanisms for each, r²SCAN+rVV10 was off by 0.33 eV on average (98% of their mean size), and too low in each. On the same structures the error was 0.26 eV (77%) in HSE06-D3(BJ), 0.21 eV (62%) in rev-vdW-DF2, 0.19 eV (57%) in RPBE. An apparent activation energy of sticking is only a rough measure of the saddle's energy from the gas. RPBE has no dispersion term, so can put a state that dispersion binds, as it does a large adsorbed molecule, far too high. The methods' agreement is therefore also counted without it."], "members": [{"member": "AsH₃(g) → AsH₂* + H*", "note": "Its own record lists a doubt.", "r²SCAN+rVV10": 0.61, "HSE06-D3(BJ)": 0.71, "rev-vdW-DF2": 0.6, "RPBE": 0.55}, {"member": "BH₃(g) → BH₂* + H*", "note": "Its own record lists a doubt. In its lowest product a fragment is also bonded to a further atom of the surface, and other members may have missed such a form.", "r²SCAN+rVV10": 0.07, "HSE06-D3(BJ)": 0.08, "rev-vdW-DF2": 0.07, "RPBE": 0.08}, {"member": "GeH₄(g) → GeH₃* + H*", "r²SCAN+rVV10": 0.3, "HSE06-D3(BJ)": 0.3, "rev-vdW-DF2": 0.34, "RPBE": 0.37}, {"member": "PH₃(g) → PH₂* + H*", "note": "Its own record lists a doubt.", "r²SCAN+rVV10": 0.75, "HSE06-D3(BJ)": 0.88, "rev-vdW-DF2": 0.75, "RPBE": 0.69}, {"member": "SiH₂Cl₂(g) → SiHCl₂* + H*", "note": "Its own record lists a doubt.", "r²SCAN+rVV10": 0.16, "HSE06-D3(BJ)": 0.17, "rev-vdW-DF2": 0.2, "RPBE": 0.37}, {"member": "SiH₃CH₃(g) → SiH₂CH₃* + H*", "r²SCAN+rVV10": 0.28, "HSE06-D3(BJ)": 0.36, "rev-vdW-DF2": 0.38, "RPBE": 0.28}, {"member": "SiH₄(g) → SiH₃* + H*", "r²SCAN+rVV10": 0.21, "HSE06-D3(BJ)": 0.23, "rev-vdW-DF2": 0.29, "RPBE": 0.3}, {"member": "Si₂H₆(g) → Si₂H₅* + H*", "note": "Its own record lists a doubt.", "r²SCAN+rVV10": 0.19, "HSE06-D3(BJ)": 0.28, "rev-vdW-DF2": 0.27, "RPBE": 0.26}], "agreement": {"margin": 0.03, "all methods but RPBE": {"on_each_member's_sign": {"agree": 8, "disagree": 0}, "on_each_pair's_order": {"agree": 24, "disagree": 0, "too_close_to_tell": 4}}, "all methods": {"on_each_member's_sign": {"agree": 8, "disagree": 0}, "on_each_pair's_order": {"agree": 19, "disagree": 5, "too_close_to_tell": 4}}, "HSE06-D3(BJ) against r²SCAN+rVV10": {"on_each_member's_sign": {"agree": 8, "disagree": 0}, "on_each_pair's_order": {"agree": 24, "disagree": 0, "too_close_to_tell": 4}, "mean_difference": 0.055, "mean_absolute_difference_as_percent_of_the_mean_size": 17.1, "mean_absolute_difference_in_changes_between_members_as_percent_of_their_mean_size": 22.4}, "rev-vdW-DF2 against r²SCAN+rVV10": {"on_each_member's_sign": {"agree": 8, "disagree": 0}, "on_each_pair's_order": {"agree": 25, "disagree": 0, "too_close_to_tell": 3}, "mean_difference": 0.0413, "mean_absolute_difference_as_percent_of_the_mean_size": 13.6, "mean_absolute_difference_in_changes_between_members_as_percent_of_their_mean_size": 19.0}, "RPBE against r²SCAN+rVV10": {"on_each_member's_sign": {"agree": 8, "disagree": 0}, "on_each_pair's_order": {"agree": 20, "disagree": 2, "too_close_to_tell": 6}, "mean_difference": 0.0413, "mean_absolute_difference_as_percent_of_the_mean_size": 22.2, "mean_absolute_difference_in_changes_between_members_as_percent_of_their_mean_size": 39.3}}}, {"quantity": "the saddle's energy from the gas, in eV", "methods_and_checks": ["Plane-wave PAW DFT on slabs in the DFT code, with no zero-point terms. A learned potential proposed the structures, r²SCAN+rVV10 converged them, and any other method is a single point on those. This sort of step missed our check against measurements. Against 3 measured activation energies of hydrides' and HCl's sticking on Si(001) and Ge(001), with zero-point terms added and the lowest of our mechanisms for each, r²SCAN+rVV10 was off by 0.33 eV on average (98% of their mean size), and too low in each. On the same structures the error was 0.26 eV (77%) in HSE06-D3(BJ), 0.21 eV (62%) in rev-vdW-DF2, 0.19 eV (57%) in RPBE. An apparent activation energy of sticking is only a rough measure of the saddle's energy from the gas. RPBE has no dispersion term, so can put a state that dispersion binds, as it does a large adsorbed molecule, far too high. The methods' agreement is therefore also counted without it."], "members": [{"member": "AsH₃(g) → AsH₂* + H*", "note": "Its own record lists a doubt.", "r²SCAN+rVV10": -0.4, "HSE06-D3(BJ)": -0.5, "rev-vdW-DF2": -0.25, "RPBE": 0.13}, {"member": "BH₃(g) → BH₂* + H*", "note": "Its own record lists a doubt. In its lowest product a fragment is also bonded to a further atom of the surface, and other members may have missed such a form.", "r²SCAN+rVV10": -2.09, "HSE06-D3(BJ)": -2.03, "rev-vdW-DF2": -1.84, "RPBE": -1.54}, {"member": "GeH₄(g) → GeH₃* + H*", "r²SCAN+rVV10": -0.12, "HSE06-D3(BJ)": -0.19, "rev-vdW-DF2": -0.02, "RPBE": 0.35}, {"member": "PH₃(g) → PH₂* + H*", "note": "Its own record lists a doubt.", "r²SCAN+rVV10": -0.56, "HSE06-D3(BJ)": -0.58, "rev-vdW-DF2": -0.4, "RPBE": -0.02}, {"member": "SiH₂Cl₂(g) → SiHCl₂* + H*", "note": "Its own record lists a doubt.", "r²SCAN+rVV10": -0.23, "HSE06-D3(BJ)": -0.35, "rev-vdW-DF2": -0.14, "RPBE": 0.37}, {"member": "SiH₃CH₃(g) → SiH₂CH₃* + H*", "r²SCAN+rVV10": -0.32, "HSE06-D3(BJ)": -0.38, "rev-vdW-DF2": -0.17, "RPBE": 0.28}, {"member": "SiH₄(g) → SiH₃* + H*", "r²SCAN+rVV10": -0.18, "HSE06-D3(BJ)": -0.23, "rev-vdW-DF2": -0.03, "RPBE": 0.33}, {"member": "Si₂H₆(g) → Si₂H₅* + H*", "note": "Its own record lists a doubt.", "r²SCAN+rVV10": -0.42, "HSE06-D3(BJ)": -0.53, "rev-vdW-DF2": -0.29, "RPBE": 0.26}], "agreement": {"margin": 0.03, "all methods but RPBE": {"on_each_member's_sign": {"agree": 6, "disagree": 0, "too_close_to_tell": 2}, "on_each_pair's_order": {"agree": 25, "disagree": 0, "too_close_to_tell": 3}}, "all methods": {"on_each_member's_sign": {"agree": 1, "disagree": 6, "too_close_to_tell": 1}, "on_each_pair's_order": {"agree": 22, "disagree": 2, "too_close_to_tell": 4}}, "HSE06-D3(BJ) against r²SCAN+rVV10": {"on_each_member's_sign": {"agree": 8, "disagree": 0}, "on_each_pair's_order": {"agree": 26, "disagree": 0, "too_close_to_tell": 2}, "mean_difference": -0.0587, "mean_absolute_difference_as_percent_of_the_mean_size": 13.7, "mean_absolute_difference_in_changes_between_members_as_percent_of_their_mean_size": 11.4}, "rev-vdW-DF2 against r²SCAN+rVV10": {"on_each_member's_sign": {"agree": 6, "disagree": 0, "too_close_to_tell": 2}, "on_each_pair's_order": {"agree": 25, "disagree": 0, "too_close_to_tell": 3}, "mean_difference": 0.147, "mean_absolute_difference_as_percent_of_the_mean_size": 27.3, "mean_absolute_difference_in_changes_between_members_as_percent_of_their_mean_size": 9.1}, "RPBE against r²SCAN+rVV10": {"on_each_member's_sign": {"agree": 1, "disagree": 6, "too_close_to_tell": 1}, "on_each_pair's_order": {"agree": 23, "disagree": 1, "too_close_to_tell": 4}, "mean_difference": 0.56, "mean_absolute_difference_as_percent_of_the_mean_size": 103.7, "mean_absolute_difference_in_changes_between_members_as_percent_of_their_mean_size": 13.1}}}, {"quantity": "the adsorption energy, in eV", "methods_and_checks": ["Plane-wave PAW DFT on slabs in the DFT code, with no zero-point terms. A learned potential proposed the structures, r²SCAN+rVV10 converged them, and any other method is a single point on those. This sort of step missed our check against measurements. Against 3 measured activation energies of hydrides' and HCl's sticking on Si(001) and Ge(001), with zero-point terms added and the lowest of our mechanisms for each, r²SCAN+rVV10 was off by 0.33 eV on average (98% of their mean size), and too low in each. On the same structures the error was 0.26 eV (77%) in HSE06-D3(BJ), 0.21 eV (62%) in rev-vdW-DF2, 0.19 eV (57%) in RPBE. An apparent activation energy of sticking is only a rough measure of the saddle's energy from the gas. RPBE has no dispersion term, so can put a state that dispersion binds, as it does a large adsorbed molecule, far too high. The methods' agreement is therefore also counted without it."], "members": [{"member": "AsH₃(g) → AsH₂* + H*", "note": "Its own record lists a doubt.", "r²SCAN+rVV10": -1.01, "HSE06-D3(BJ)": -1.21, "rev-vdW-DF2": -0.85, "RPBE": -0.42}, {"member": "BH₃(g) → BH₂* + H*", "note": "Its own record lists a doubt. In its lowest product a fragment is also bonded to a further atom of the surface, and other members may have missed such a form.", "r²SCAN+rVV10": -2.17, "HSE06-D3(BJ)": -2.1, "rev-vdW-DF2": -1.91, "RPBE": -1.62}, {"member": "GeH₄(g) → GeH₃* + H*", "r²SCAN+rVV10": -0.42, "HSE06-D3(BJ)": -0.49, "rev-vdW-DF2": -0.36, "RPBE": -0.02}, {"member": "PH₃(g) → PH₂* + H*", "note": "Its own record lists a doubt.", "r²SCAN+rVV10": -1.31, "HSE06-D3(BJ)": -1.46, "rev-vdW-DF2": -1.15, "RPBE": -0.71}, {"member": "SiH₂Cl₂(g) → SiHCl₂* + H*", "note": "Its own record lists a doubt.", "r²SCAN+rVV10": -0.39, "HSE06-D3(BJ)": -0.53, "rev-vdW-DF2": -0.34, "RPBE": 0.19}, {"member": "SiH₃CH₃(g) → SiH₂CH₃* + H*", "r²SCAN+rVV10": -0.6, "HSE06-D3(BJ)": -0.74, "rev-vdW-DF2": -0.55, "RPBE": 0.08}, {"member": "SiH₄(g) → SiH₃* + H*", "r²SCAN+rVV10": -0.38, "HSE06-D3(BJ)": -0.46, "rev-vdW-DF2": -0.32, "RPBE": 0.03}, {"member": "Si₂H₆(g) → Si₂H₅* + H*", "note": "Its own record lists a doubt.", "r²SCAN+rVV10": -0.61, "HSE06-D3(BJ)": -0.81, "rev-vdW-DF2": -0.56, "RPBE": 0.18}], "agreement": {"margin": 0.03, "all methods but RPBE": {"on_each_member's_sign": {"agree": 8, "disagree": 0}, "on_each_pair's_order": {"agree": 24, "disagree": 0, "too_close_to_tell": 4}}, "all methods": {"on_each_member's_sign": {"agree": 3, "disagree": 3, "too_close_to_tell": 2}, "on_each_pair's_order": {"agree": 19, "disagree": 7, "too_close_to_tell": 2}}, "HSE06-D3(BJ) against r²SCAN+rVV10": {"on_each_member's_sign": {"agree": 8, "disagree": 0}, "on_each_pair's_order": {"agree": 24, "disagree": 0, "too_close_to_tell": 4}, "mean_difference": -0.114, "mean_absolute_difference_as_percent_of_the_mean_size": 15.2, "mean_absolute_difference_in_changes_between_members_as_percent_of_their_mean_size": 14.5}, "rev-vdW-DF2 against r²SCAN+rVV10": {"on_each_member's_sign": {"agree": 8, "disagree": 0}, "on_each_pair's_order": {"agree": 25, "disagree": 0, "too_close_to_tell": 3}, "mean_difference": 0.106, "mean_absolute_difference_as_percent_of_the_mean_size": 12.3, "mean_absolute_difference_in_changes_between_members_as_percent_of_their_mean_size": 12.4}, "RPBE against r²SCAN+rVV10": {"on_each_member's_sign": {"agree": 3, "disagree": 3, "too_close_to_tell": 2}, "on_each_pair's_order": {"agree": 20, "disagree": 4, "too_close_to_tell": 4}, "mean_difference": 0.575, "mean_absolute_difference_as_percent_of_the_mean_size": 66.8, "mean_absolute_difference_in_changes_between_members_as_percent_of_their_mean_size": 22.4}}}, {"quantity": "the reaction energy, in eV", "methods_and_checks": ["Plane-wave PAW DFT on slabs in the DFT code, with no zero-point terms. A learned potential proposed the structures, r²SCAN+rVV10 converged them, and any other method is a single point on those. This sort of step missed our check against measurements. Against 3 measured activation energies of hydrides' and HCl's sticking on Si(001) and Ge(001), with zero-point terms added and the lowest of our mechanisms for each, r²SCAN+rVV10 was off by 0.33 eV on average (98% of their mean size), and too low in each. On the same structures the error was 0.26 eV (77%) in HSE06-D3(BJ), 0.21 eV (62%) in rev-vdW-DF2, 0.19 eV (57%) in RPBE. An apparent activation energy of sticking is only a rough measure of the saddle's energy from the gas. RPBE has no dispersion term, so can put a state that dispersion binds, as it does a large adsorbed molecule, far too high. The methods' agreement is therefore also counted without it."], "members": [{"member": "AsH₃(g) → AsH₂* + H*", "note": "Its own record lists a doubt.", "r²SCAN+rVV10": -2.49, "HSE06-D3(BJ)": -2.55, "rev-vdW-DF2": -2.23, "RPBE": -1.86}, {"member": "BH₃(g) → BH₂* + H*", "note": "Its own record lists a doubt. In its lowest product a fragment is also bonded to a further atom of the surface, and other members may have missed such a form.", "r²SCAN+rVV10": -2.44, "HSE06-D3(BJ)": -2.32, "rev-vdW-DF2": -2.18, "RPBE": -1.79}, {"member": "GeH₄(g) → GeH₃* + H*", "r²SCAN+rVV10": -2.39, "HSE06-D3(BJ)": -2.44, "rev-vdW-DF2": -2.14, "RPBE": -1.77}, {"member": "PH₃(g) → PH₂* + H*", "note": "Its own record lists a doubt.", "r²SCAN+rVV10": -2.35, "HSE06-D3(BJ)": -2.37, "rev-vdW-DF2": -2.09, "RPBE": -1.73}, {"member": "SiH₂Cl₂(g) → SiHCl₂* + H*", "note": "Its own record lists a doubt.", "r²SCAN+rVV10": -2.45, "HSE06-D3(BJ)": -2.58, "rev-vdW-DF2": -2.23, "RPBE": -1.58}, {"member": "SiH₃CH₃(g) → SiH₂CH₃* + H*", "r²SCAN+rVV10": -2.33, "HSE06-D3(BJ)": -2.4, "rev-vdW-DF2": -2.09, "RPBE": -1.63}, {"member": "SiH₄(g) → SiH₃* + H*", "r²SCAN+rVV10": -2.26, "HSE06-D3(BJ)": -2.31, "rev-vdW-DF2": -2.01, "RPBE": -1.66}, {"member": "Si₂H₆(g) → Si₂H₅* + H*", "note": "Its own record lists a doubt.", "r²SCAN+rVV10": -2.56, "HSE06-D3(BJ)": -2.69, "rev-vdW-DF2": -2.3, "RPBE": -1.62}], "agreement": {"margin": 0.03, "all methods but RPBE": {"on_each_member's_sign": {"agree": 8, "disagree": 0}, "on_each_pair's_order": {"agree": 21, "disagree": 3, "too_close_to_tell": 4}}, "all methods": {"on_each_member's_sign": {"agree": 8, "disagree": 0}, "on_each_pair's_order": {"agree": 10, "disagree": 13, "too_close_to_tell": 5}}, "HSE06-D3(BJ) against r²SCAN+rVV10": {"on_each_member's_sign": {"agree": 8, "disagree": 0}, "on_each_pair's_order": {"agree": 21, "disagree": 3, "too_close_to_tell": 4}, "mean_difference": -0.0487, "mean_absolute_difference_as_percent_of_the_mean_size": 3.3, "mean_absolute_difference_in_changes_between_members_as_percent_of_their_mean_size": 72.9}, "rev-vdW-DF2 against r²SCAN+rVV10": {"on_each_member's_sign": {"agree": 8, "disagree": 0}, "on_each_pair's_order": {"agree": 25, "disagree": 0, "too_close_to_tell": 3}, "mean_difference": 0.25, "mean_absolute_difference_as_percent_of_the_mean_size": 10.4, "mean_absolute_difference_in_changes_between_members_as_percent_of_their_mean_size": 12.9}, "RPBE against r²SCAN+rVV10": {"on_each_member's_sign": {"agree": 8, "disagree": 0}, "on_each_pair's_order": {"agree": 14, "disagree": 9, "too_close_to_tell": 5}, "mean_difference": 0.704, "mean_absolute_difference_as_percent_of_the_mean_size": 29.2, "mean_absolute_difference_in_changes_between_members_as_percent_of_their_mean_size": 119.7}}}]}